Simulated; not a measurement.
{"material": "amorphous Hf₀.₈Al₀.₂O₁.₉ on GaAs", "family": "amorphous insulators on silicon, germanium and other cubic channels", "design": {"channel": "GaAs", "host": "Hf", "guest": "Al", "share": 0.2, "nitrogen": 0}, "what": "one periodic stack of amorphous Hf₀.₈Al₀.₂O₁.₉ and GaAs(001), with two interfaces", "formula": "Al8Ga48Hf32As40O88", "method": "A stack is periodic, with two abrupt interfaces on GaAs(001), and has no native oxide, interlayer, hydrogen or fixed charge. Both of the channel's faces end in Ga. The insulator has just enough extra anions to take the electrons of the faces' cut bonds. The insulator was melted and quenched between the faces by the learned potential PET-MAD, with every mass set to 25 u, under restraints that keep the channel whole, its back bonds free of anions, the anions apart and the film unpolarised. Then r²SCAN relaxed it for up to about eight steps at one k-point, with the channel's inner planes held, and lined up the two sides by the potentials at their atoms. The insulator's edges are medians over 6 cells of the glass alone, which PET-MAD quenched and r²SCAN relaxed. They are from PBE0 with 1/ε∞ of exact exchange, in one snapshot of PET-MAD's zero-point and 300 K vibrations. The channel's edges are HSE06's at r²SCAN's lattice, with the valence edge raised as spin–orbit coupling raises r²SCAN's. The code is our DFT code, but for the channel's lattice and spin–orbit shift and the glass's ε∞, which are VASP's.", "check_against_measurements": {"summary": "This method failed its check, against internal photoemission from one group on 12 channels and photoemission from seven groups on silicon. Between channels, a change in the insulator's conduction edge over the channel's valence edge was 0.68 eV off (root mean square), where 0.5 was allowed and predicting no change gives 0.70. A change of insulator was 0.69 eV off for electrons, against 0.64, and 0.87 for holes, against 0.92. Without silica, both were about twice as far off as predicting no change. Against internal photoemission, the conduction edges of insulators other than silica lay 0.5 eV too low on silicon, on average, and 0.5 eV too high on germanium. Barriers for holes were 0.7 eV too high on average, and Al₂O₃'s and HfO₂'s on silicon 0.9 to 2.3 eV too high. Nine of the alloy channels weren't compared, SiGe among them. The channel's gap, which the barrier for electrons subtracts, is unchecked, as are the density, the permittivity and the bonds.", "properties": {}}, "caveats": ["The potential feels no long-range field, and it sets where the ions near the interface end up, and so the interface's dipole. Melting eight pairs again in r²SCAN moved their mean barriers by up to 0.7 eV, and the standard errors leave that out.", "A stack has a gap if r²SCAN gives it over 0.3 eV at its one k-point. The others are averaged in, and the mean is unsound if they are the majority.", "By our own rule, a cell is partly crystallised if its cations' strongest Bragg peak is over half a perfect crystal's. Glassy ones have 0.15 to 0.4 of it, and some lie between.", "The hybrid's gaps of these glasses can miss those of real films by about 2 eV either way. Silica's is 9.9 eV against a measured 8.9 (Afanas'ev and Stesmans, 2000)."], "this_stack": {"electron_barrier_ev": 1.781, "hole_barrier_ev": 3.377, "r2scan_gap_at_one_k_point_ev": 1.69}, "mean_of_all_stacks": {"electron_barrier_ev": 2.229, "hole_barrier_ev": 2.929, "percent_with_a_gap": 100.0}, "partly_crystallised": false, "strongest_bragg_peak_of_the_cations": 0.229, "mean_atom_of_the_channel_faces": {"bonds_to_insulator_anions": 2.062, "bonds_to_insulator_cations": 0.062, "bonds_along_the_face": 0.0, "share_with_under_four_bonds": 0.0}, "largest_force_left_ev_angstrom": 0.084, "quench_ps": 13.8, "structure_from_learned_potential": {"lattice_angstrom": [[11.336, 0.0, 0.0], [0.0, 11.336, 0.0], [0.0, 0.0, 28.678]], "sites_fractional": [["Ga", 0.9574, 0.955, 0.4944], ["Ga", 0.2803, 0.2469, 0.5017], ["Ga", 0.0228, 0.5245, 0.4881], ["Ga", 0.2287, 0.7527, 0.499], ["Ga", 0.5181, 0.0283, 0.4923], ["Ga", 0.724, 0.2538, 0.5028], ["Ga", 0.5303, 0.5421, 0.496], ["Ga", 0.7602, 0.7499, 0.4903], ["As", 0.1408, 0.3726, 0.4495], ["As", 0.3753, 0.126, 0.4427], ["As", 0.1163, 0.8737, 0.4443], ["As", 0.377, 0.6414, 0.451], ["As", 0.6199, 0.3826, 0.4466], ["As", 0.8682, 0.1301, 0.4534], ["As", 0.6263, 0.8795, 0.4466], ["As", 0.8784, 0.6236, 0.44], ["Ga", 0.0023, 0.2496, 0.4], ["Ga", 0.2457, 0.9978, 0.3955], ["Ga", 0.0015, 0.7495, 0.3928], ["Ga", 0.2556, 0.503, 0.3983], ["Ga", 0.5004, 0.2554, 0.3951], ["Ga", 0.7528, 0.0068, 0.3976], ["Ga", 0.5008, 0.7557, 0.3966], ["Ga", 0.7489, 0.4963, 0.3948], ["As", 0.125, 0.125, 0.3459], ["As", 0.375, 0.375, 0.3459], ["As", 0.125, 0.625, 0.3459], ["As", 0.375, 0.875, 0.3459], ["As", 0.625, 0.125, 0.3459], ["As", 0.875, 0.375, 0.3459], ["As", 0.625, 0.625, 0.3459], ["As", 0.875, 0.875, 0.3459], ["Ga", 0.0, 0.0, 0.2965], ["Ga", 0.25, 0.25, 0.2965], ["Ga", 0.0, 0.5, 0.2965], ["Ga", 0.25, 0.75, 0.2965], ["Ga", 0.5, 0.0, 0.2965], ["Ga", 0.75, 0.25, 0.2965], ["Ga", 0.5, 0.5, 0.2965], ["Ga", 0.75, 0.75, 0.2965], ["As", 0.125, 0.375, 0.2471], ["As", 0.375, 0.125, 0.2471], ["As", 0.125, 0.875, 0.2471], ["As", 0.375, 0.625, 0.2471], ["As", 0.625, 0.375, 0.2471], ["As", 0.875, 0.125, 0.2471], ["As", 0.625, 0.875, 0.2471], ["As", 0.875, 0.625, 0.2471], ["Ga", 0.0, 0.25, 0.1976], ["Ga", 0.25, 0.0, 0.1976], ["Ga", 0.0, 0.75, 0.1976], ["Ga", 0.25, 0.5, 0.1976], ["Ga", 0.5, 0.25, 0.1976], ["Ga", 0.75, 0.0, 0.1976], ["Ga", 0.5, 0.75, 0.1976], ["Ga", 0.75, 0.5, 0.1976], ["As", 0.125, 0.125, 0.1482], ["As", 0.375, 0.375, 0.1482], ["As", 0.125, 0.625, 0.1482], ["As", 0.375, 0.875, 0.1482], ["As", 0.625, 0.125, 0.1482], ["As", 0.875, 0.375, 0.1482], ["As", 0.625, 0.625, 0.1482], ["As", 0.875, 0.875, 0.1482], ["Ga", 0.0049, 0.9935, 0.1016], ["Ga", 0.2532, 0.2535, 0.0967], ["Ga", 0.0058, 0.502, 0.094], ["Ga", 0.2473, 0.7511, 0.098], ["Ga", 0.497, 0.9988, 0.0995], ["Ga", 0.7521, 0.2449, 0.0999], ["Ga", 0.5, 0.4977, 0.0983], ["Ga", 0.7515, 0.7459, 0.0953], ["As", 0.1413, 0.3841, 0.0442], ["As", 0.3787, 0.1212, 0.0464], ["As", 0.113, 0.8727, 0.0473], ["As", 0.3688, 0.619, 0.0518], ["As", 0.6221, 0.3585, 0.0496], ["As", 0.8776, 0.1122, 0.0544], ["As", 0.6183, 0.8748, 0.0497], ["As", 0.8756, 0.622, 0.0367], ["Ga", 0.0111, 0.2388, 0.0106], ["Ga", 0.2187, 0.0273, 0.0027], ["Ga", 0.9544, 0.7985, 0.9864], ["Ga", 0.2851, 0.496, 0.9857], ["Ga", 0.5309, 0.2091, 0.9935], ["Ga", 0.7447, 0.9992, 0.002], ["Ga", 0.4931, 0.7404, 0.004], ["Ga", 0.7763, 0.4414, 0.0002], ["Hf", 0.3282, 0.226, 0.7075], ["O", 0.6692, 0.6705, 0.7477], ["Hf", 0.0162, 0.9575, 0.7839], ["O", 0.2242, 0.2014, 0.765], ["O", 0.0446, 0.7416, 0.59], ["O", 0.5428, 0.4886, 0.7802], ["O", 0.2283, 0.3693, 0.8408], ["O", 0.9087, 0.0991, 0.9223], ["O", 0.6204, 0.8986, 0.7481], ["O", 0.0397, 0.9198, 0.8541], ["O", 0.8541, 0.7112, 0.8931], ["O", 0.0754, 0.3842, 0.6099], ["Al", 0.6332, 0.9303, 0.6582], ["O", 0.5975, 0.6636, 0.9584], ["O", 0.7641, 0.377, 0.5461], ["Hf", 0.2413, 0.9278, 0.7103], ["Hf", 0.4989, 0.7451, 0.7277], ["Al", 0.9243, 0.4504, 0.8391], ["O", 0.5652, 0.9857, 0.6083], ["Hf", 0.2552, 0.8068, 0.9256], ["O", 0.4243, 0.0066, 0.5453], ["O", 0.6086, 0.8612, 0.8745], ["O", 0.2281, 0.3947, 0.9324], ["O", 0.277, 0.9212, 0.6388], ["O", 0.9244, 0.2154, 0.567], ["Al", 0.9862, 0.6029, 0.7521], ["O", 0.2569, 0.8307, 0.5556], ["Hf", 0.783, 0.8263, 0.7403], ["O", 0.2986, 0.7533, 0.7279], ["O", 0.4463, 0.2601, 0.8383], ["O", 0.8922, 0.9658, 0.7292], ["O", 0.6674, 0.0663, 0.6886], ["Hf", 0.3223, 0.2739, 0.898], ["Hf", 0.9199, 0.7497, 0.6423], ["O", 0.886, 0.3228, 0.9802], ["O", 0.5184, 0.4945, 0.5588], ["Hf", 0.4984, 0.1539, 0.5854], ["O", 0.1219, 0.551, 0.7206], ["O", 0.1859, 0.3051, 0.6776], ["O", 0.67, 0.6311, 0.5206], ["Hf", 0.7845, 0.5286, 0.6775], ["O", 0.0567, 0.8421, 0.939], ["O", 0.167, 0.7169, 0.8683], ["O", 0.5077, 0.0318, 0.8172], ["Hf", 0.8228, 0.2372, 0.8166], ["O", 0.9688, 0.1212, 0.8065], ["O", 0.3641, 0.3811, 0.7435], ["Hf", 0.2581, 0.3095, 0.6059], ["O", 0.4207, 0.453, 0.8826], ["O", 0.0998, 0.1278, 0.977], ["O", 0.7923, 0.6377, 0.6172], ["Hf", 0.7016, 0.7631, 0.9148], ["O", 0.4447, 0.4646, 0.9762], ["Al", 0.4851, 0.8862, 0.8402], ["O", 0.3993, 0.3939, 0.6508], ["O", 0.1947, 0.9122, 0.7808], ["Hf", 0.6915, 0.5621, 0.8064], ["O", 0.8574, 0.8496, 0.5208], ["Hf", 0.1207, 0.2376, 0.8146], ["Hf", 0.0446, 0.42, 0.6796], ["Hf", 0.262, 0.7563, 0.8069], ["O", 0.1378, 0.623, 0.517], ["O", 0.9463, 0.923, 0.629], ["O", 0.6117, 0.5127, 0.6423], ["O", 0.2339, 0.9813, 0.9398], ["Hf", 0.9868, 0.7308, 0.8497], ["O", 0.6392, 0.6068, 0.8694], ["Hf", 0.5524, 0.5038, 0.9268], ["O", 0.69, 0.3953, 0.7108], ["O", 0.6681, 0.1735, 0.7837], ["O", 0.8351, 0.4016, 0.6336], ["O", 0.6076, 0.1481, 0.5239], ["Hf", 0.2044, 0.5323, 0.8819], ["O", 0.1749, 0.1589, 0.8768], ["Hf", 0.5527, 0.0673, 0.7447], ["O", 0.3888, 0.2697, 0.5513], ["Hf", 0.1234, 0.8992, 0.5987], ["O", 0.8864, 0.5908, 0.8057], ["O", 0.8014, 0.8675, 0.9652], ["O", 0.2419, 0.6204, 0.9426], ["O", 0.3011, 0.58, 0.8197], ["O", 0.4984, 0.8517, 0.6728], ["O", 0.6985, 0.1916, 0.8694], ["Al", 0.1914, 0.6731, 0.6915], ["O", 0.8914, 0.3171, 0.8763], ["Al", 0.0532, 0.1391, 0.5684], ["O", 0.885, 0.2063, 0.6824], ["O", 0.2751, 0.4751, 0.5778], ["Al", 0.5704, 0.167, 0.8364], ["O", 0.753, 0.8359, 0.6685], ["O", 0.9685, 0.4929, 0.5483], ["O", 0.4532, 0.5991, 0.6936], ["Hf", 0.4144, 0.8776, 0.5968], ["O", 0.3941, 0.812, 0.964], ["O", 0.2467, 0.6255, 0.6379], ["Hf", 0.5117, 0.4319, 0.705], ["O", 0.0986, 0.0862, 0.6242], ["O", 0.9121, 0.4703, 0.723], ["Al", 0.9118, 0.3643, 0.5781], ["Hf", 0.9722, 0.0579, 0.6739], ["O", 0.8886, 0.6891, 0.7117], ["O", 0.4633, 0.715, 0.5914], ["Hf", 0.3935, 0.4264, 0.8101], ["Hf", 0.1148, 0.5677, 0.586], ["O", 0.0801, 0.7051, 0.7855], ["O", 0.5199, 0.235, 0.7118], ["O", 0.3602, 0.1727, 0.6351], ["O", 0.344, 0.8478, 0.8647], ["O", 0.7666, 0.4064, 0.8151], ["Hf", 0.7981, 0.2322, 0.9284], ["O", 0.0041, 0.5754, 0.6455], ["O", 0.174, 0.2225, 0.5504], ["O", 0.9875, 0.3481, 0.7985], ["O", 0.1027, 0.0354, 0.7195], ["O", 0.1051, 0.8036, 0.6803], ["Hf", 0.7111, 0.2405, 0.6744], ["Hf", 0.0682, 0.0284, 0.9122], ["O", 0.4465, 0.7868, 0.7933], ["O", 0.0585, 0.997, 0.5434], ["O", 0.3787, 0.0455, 0.724], ["O", 0.4444, 0.2198, 0.9395], ["O", 0.6291, 0.242, 0.6163], ["Hf", 0.6901, 0.5202, 0.5768], ["Hf", 0.4124, 0.5577, 0.6159], ["O", 0.6747, 0.1326, 0.9712], ["O", 0.6943, 0.4042, 0.9415], ["O", 0.0315, 0.5352, 0.8699], ["O", 0.8851, 0.8315, 0.7996]]}, "structure_after_r2scan": {"lattice_angstrom": [[11.336, 0.0, 0.0], [0.0, 11.336, 0.0], [0.0, 0.0, 28.678]], "sites_fractional": [["Ga", 0.9577, 0.9609, 0.4913], ["Ga", 0.2852, 0.2499, 0.5013], ["Ga", 0.0259, 0.5286, 0.4876], ["Ga", 0.2314, 0.7557, 0.4967], ["Ga", 0.5218, 0.0309, 0.4921], ["Ga", 0.7297, 0.2568, 0.5056], ["Ga", 0.5328, 0.5452, 0.4944], ["Ga", 0.7637, 0.7559, 0.4879], ["As", 0.142, 0.3738, 0.4499], ["As", 0.3783, 0.1276, 0.4426], ["As", 0.1176, 0.8769, 0.4431], ["As", 0.3789, 0.6427, 0.4498], ["As", 0.6236, 0.3836, 0.4476], ["As", 0.8676, 0.1341, 0.4522], ["As", 0.6264, 0.8824, 0.4458], ["As", 0.881, 0.6253, 0.4395], ["Ga", 0.0036, 0.2513, 0.3996], ["Ga", 0.2483, 0.9998, 0.3952], ["Ga", 0.0032, 0.7512, 0.3923], ["Ga", 0.2559, 0.5036, 0.3979], ["Ga", 0.5031, 0.2574, 0.3954], ["Ga", 0.7538, 0.0083, 0.3969], ["Ga", 0.5023, 0.7566, 0.3959], ["Ga", 0.75, 0.4973, 0.3949], ["As", 0.125, 0.125, 0.3459], ["As", 0.375, 0.375, 0.3459], ["As", 0.125, 0.625, 0.3459], ["As", 0.375, 0.875, 0.3459], ["As", 0.625, 0.125, 0.3459], ["As", 0.875, 0.375, 0.3459], ["As", 0.625, 0.625, 0.3459], ["As", 0.875, 0.875, 0.3459], ["Ga", 0.0, 0.0, 0.2965], ["Ga", 0.25, 0.25, 0.2965], ["Ga", 0.0, 0.5, 0.2965], ["Ga", 0.25, 0.75, 0.2965], ["Ga", 0.5, 0.0, 0.2965], ["Ga", 0.75, 0.25, 0.2965], ["Ga", 0.5, 0.5, 0.2965], ["Ga", 0.75, 0.75, 0.2965], ["As", 0.125, 0.375, 0.2471], ["As", 0.375, 0.125, 0.2471], ["As", 0.125, 0.875, 0.2471], ["As", 0.375, 0.625, 0.2471], ["As", 0.625, 0.375, 0.2471], ["As", 0.875, 0.125, 0.2471], ["As", 0.625, 0.875, 0.2471], ["As", 0.875, 0.625, 0.2471], ["Ga", 0.0, 0.25, 0.1976], ["Ga", 0.25, 0.0, 0.1976], ["Ga", 0.0, 0.75, 0.1976], ["Ga", 0.25, 0.5, 0.1976], ["Ga", 0.5, 0.25, 0.1976], ["Ga", 0.75, 0.0, 0.1976], ["Ga", 0.5, 0.75, 0.1976], ["Ga", 0.75, 0.5, 0.1976], ["As", 0.125, 0.125, 0.1482], ["As", 0.375, 0.375, 0.1482], ["As", 0.125, 0.625, 0.1482], ["As", 0.375, 0.875, 0.1482], ["As", 0.625, 0.125, 0.1482], ["As", 0.875, 0.375, 0.1482], ["As", 0.625, 0.625, 0.1482], ["As", 0.875, 0.875, 0.1482], ["Ga", 0.0044, 0.9938, 0.1014], ["Ga", 0.2531, 0.2525, 0.0971], ["Ga", 0.0052, 0.5017, 0.0942], ["Ga", 0.2479, 0.75, 0.0981], ["Ga", 0.4966, 0.9987, 0.0995], ["Ga", 0.7512, 0.2451, 0.0998], ["Ga", 0.5011, 0.4963, 0.0984], ["Ga", 0.7521, 0.7443, 0.0952], ["As", 0.1399, 0.3822, 0.0445], ["As", 0.377, 0.1206, 0.0466], ["As", 0.1131, 0.871, 0.0473], ["As", 0.3683, 0.6161, 0.0519], ["As", 0.6204, 0.3569, 0.049], ["As", 0.8754, 0.1117, 0.0542], ["As", 0.6173, 0.8727, 0.0499], ["As", 0.8746, 0.6201, 0.0363], ["Ga", 0.0093, 0.2367, 0.0106], ["Ga", 0.2176, 0.026, 0.0028], ["Ga", 0.9535, 0.7973, 0.9876], ["Ga", 0.2835, 0.4922, 0.9862], ["Ga", 0.5282, 0.208, 0.9936], ["Ga", 0.7433, 0.9977, 0.0024], ["Ga", 0.4929, 0.7373, 0.0045], ["Ga", 0.7756, 0.4385, 0.0], ["Hf", 0.3226, 0.2195, 0.7078], ["O", 0.6688, 0.6636, 0.7482], ["Hf", 0.0131, 0.953, 0.7842], ["O", 0.2166, 0.1976, 0.7649], ["O", 0.0508, 0.7447, 0.5897], ["O", 0.5384, 0.4853, 0.7807], ["O", 0.2252, 0.365, 0.8411], ["O", 0.9073, 0.0963, 0.9236], ["O", 0.6171, 0.8883, 0.7508], ["O", 0.0361, 0.9156, 0.8543], ["O", 0.8514, 0.7066, 0.8935], ["O", 0.0854, 0.3884, 0.6067], ["Al", 0.6282, 0.9205, 0.6586], ["O", 0.5967, 0.6583, 0.9595], ["O", 0.7654, 0.3847, 0.5489], ["Hf", 0.2363, 0.9162, 0.7101], ["Hf", 0.4975, 0.7401, 0.7297], ["Al", 0.9197, 0.4453, 0.84], ["O", 0.5616, 0.9812, 0.6095], ["Hf", 0.2524, 0.8031, 0.9269], ["O", 0.4266, 0.0062, 0.5448], ["O", 0.6045, 0.8548, 0.8773], ["O", 0.2276, 0.3903, 0.9327], ["O", 0.2684, 0.9209, 0.638], ["O", 0.9274, 0.2273, 0.5606], ["Al", 0.9859, 0.5943, 0.7527], ["O", 0.2575, 0.8347, 0.5535], ["Hf", 0.7814, 0.82, 0.7402], ["O", 0.2983, 0.7433, 0.7291], ["O", 0.443, 0.2543, 0.8381], ["O", 0.8922, 0.9581, 0.7287], ["O", 0.6571, 0.0517, 0.6913], ["Hf", 0.3197, 0.2683, 0.8981], ["Hf", 0.9295, 0.7461, 0.644], ["O", 0.8855, 0.3218, 0.9797], ["O", 0.522, 0.5012, 0.5573], ["Hf", 0.5004, 0.1509, 0.5855], ["O", 0.1229, 0.5422, 0.7217], ["O", 0.186, 0.3039, 0.6761], ["O", 0.6713, 0.6386, 0.518], ["Hf", 0.7839, 0.5238, 0.6777], ["O", 0.0551, 0.8416, 0.9403], ["O", 0.163, 0.7126, 0.8698], ["O", 0.5043, 0.0249, 0.8194], ["Hf", 0.8184, 0.2317, 0.8168], ["O", 0.9649, 0.117, 0.8064], ["O", 0.3621, 0.3737, 0.7437], ["Hf", 0.264, 0.3118, 0.6054], ["O", 0.4198, 0.4468, 0.8825], ["O", 0.0983, 0.1255, 0.9774], ["O", 0.8025, 0.6337, 0.618], ["Hf", 0.7009, 0.7591, 0.9169], ["O", 0.4427, 0.4594, 0.976], ["Al", 0.4815, 0.8796, 0.8427], ["O", 0.4032, 0.3935, 0.6502], ["O", 0.1888, 0.9033, 0.7806], ["Hf", 0.6887, 0.5565, 0.807], ["O", 0.8606, 0.8549, 0.5187], ["Hf", 0.1161, 0.2346, 0.8152], ["Hf", 0.0422, 0.4193, 0.6767], ["Hf", 0.2588, 0.7501, 0.8083], ["O", 0.1437, 0.6255, 0.5155], ["O", 0.9499, 0.919, 0.6294], ["O", 0.6183, 0.513, 0.6399], ["O", 0.2333, 0.979, 0.94], ["Hf", 0.984, 0.7259, 0.85], ["O", 0.6378, 0.6011, 0.87], ["Hf", 0.5509, 0.4993, 0.927], ["O", 0.6858, 0.3901, 0.7092], ["O", 0.664, 0.1659, 0.7836], ["O", 0.8651, 0.4058, 0.6368], ["O", 0.6126, 0.1483, 0.5246], ["Hf", 0.2002, 0.5274, 0.8826], ["O", 0.1702, 0.1548, 0.8768], ["Hf", 0.5433, 0.0547, 0.7469], ["O", 0.3945, 0.2699, 0.5513], ["Hf", 0.121, 0.9056, 0.5945], ["O", 0.8823, 0.5843, 0.8062], ["O", 0.8002, 0.8643, 0.9662], ["O", 0.2393, 0.6162, 0.9433], ["O", 0.2986, 0.575, 0.8213], ["O", 0.4928, 0.8473, 0.6751], ["O", 0.6963, 0.1855, 0.8696], ["Al", 0.1901, 0.663, 0.6917], ["O", 0.886, 0.3132, 0.8766], ["Al", 0.0529, 0.147, 0.5662], ["O", 0.8705, 0.1935, 0.6838], ["O", 0.2841, 0.4779, 0.5766], ["Al", 0.5676, 0.1614, 0.837], ["O", 0.7506, 0.8298, 0.669], ["O", 0.9714, 0.5022, 0.5481], ["O", 0.4597, 0.5951, 0.6933], ["Hf", 0.4096, 0.8778, 0.5967], ["O", 0.3918, 0.8077, 0.9648], ["O", 0.2551, 0.6273, 0.638], ["Hf", 0.5081, 0.4277, 0.7063], ["O", 0.089, 0.0926, 0.6224], ["O", 0.9128, 0.4664, 0.7229], ["Al", 0.9178, 0.3732, 0.5777], ["Hf", 0.97, 0.0544, 0.6738], ["O", 0.8885, 0.6824, 0.7122], ["O", 0.466, 0.7184, 0.5914], ["Hf", 0.3901, 0.4216, 0.8108], ["Hf", 0.1251, 0.5711, 0.5847], ["O", 0.078, 0.6939, 0.7874], ["O", 0.5158, 0.2263, 0.7136], ["O", 0.3621, 0.1715, 0.6351], ["O", 0.3399, 0.8429, 0.866], ["O", 0.7603, 0.3998, 0.8147], ["Hf", 0.795, 0.2281, 0.9292], ["O", 0.0233, 0.5811, 0.6458], ["O", 0.1806, 0.2219, 0.55], ["O", 0.9833, 0.3443, 0.7994], ["O", 0.1029, 0.0302, 0.7176], ["O", 0.1029, 0.7938, 0.6847], ["Hf", 0.697, 0.2246, 0.6797], ["Hf", 0.066, 0.0246, 0.9129], ["O", 0.4436, 0.7813, 0.7954], ["O", 0.0578, 0.0048, 0.5406], ["O", 0.3719, 0.0384, 0.7247], ["O", 0.4413, 0.214, 0.9394], ["O", 0.6318, 0.2329, 0.6189], ["Hf", 0.6935, 0.5324, 0.5748], ["Hf", 0.4198, 0.5583, 0.6157], ["O", 0.6721, 0.1306, 0.9718], ["O", 0.6907, 0.3987, 0.9416], ["O", 0.0276, 0.5292, 0.8707], ["O", 0.8837, 0.8259, 0.7995]]}, "definitions": "The barrier for holes is the channel's valence edge less the insulator's, and that for electrons is the insulator's conduction edge less the channel's. By our own rule, the glass's valence edge passes over one filled level for every 20 anions, which in oxides usually puts it 0.2 to 0.7 eV under the highest, and with nitrogen can put it further. Its conduction edge passes over up to as many empty levels that are spread over fewer than ten atoms.", "run_times": ["r²SCAN and HSE06 on the channel's crystal in our DFT code (8 atoms): 46 s on 16 vCPUs (Intel Xeon).", "melt, quench and vibrations of the glass with PET-MAD, 6 runs (116 atoms): 1,861 to 2,797 s each on 4 vCPUs (AMD EPYC).", "r²SCAN relaxation of the glass in our DFT code, 6 runs (116 atoms): 190 to 754 s each on 16 vCPUs (AMD EPYC, Intel Xeon).", "levels of the glass in our DFT code, once with HSE06 and twice with dielectric-dependent PBE0, 6 runs (116 atoms): 586 to 992 s each on 16 vCPUs (AMD EPYC, Intel Xeon).", "melt and quench of the insulator on the channel with PET-MAD, 10 runs (216 atoms): 429 to 3,243 s each on 16 vCPUs (AMD EPYC, Intel Xeon).", "r²SCAN relaxation of the stack in our DFT code, 10 runs (216 atoms): 249 to 667 s each on 16 vCPUs (AMD EPYC, Intel Xeon)."]}